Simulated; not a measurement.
{"formula": "MnNb3O6", "space_group": "C2/m", "property": "refractive index and optical absorption", "method": {"name": "r²SCAN+U by independent particles, moved to HSE06's gap, without excitons, local fields, phonons or spin–orbit coupling", "program": "dft", "known_error": "We have no test on magnets, and in our tests on 54 other crystals with direct gaps over 1.2 eV, it missed the refractive index measured below the gap by 3% on average."}, "notes": ["Those differ slightly, which adds to the error of any difference between the runs, and can by itself fail a check.", "The onsets share the error of HSE06's gap. In our tests on 44 magnetic insulators of 3d metals, HSE06 missed the measured gap, mostly an edge of absorption, by 0.7 eV on average, and was usually too wide.", "The remaining notes are on the crystal's structure and ground state.", "In our tests on oxides of divalent Mn or Ni, the gap in r²SCAN with a U was mostly too narrow, by up to 1.8 eV.", "r²SCAN+U can choose the wrong magnetic order, or give one to a crystal that really has none."], "caution": "Some of these results are doubtful; see the notes after them.", "values": {"refractive_index_at_long_wavelengths": 3.89, "electronic_permittivity": 15.1, "refractive_index_at_589_nm": 2.55, "refractive_index_at_589_nm_by_polarisation": {"along b": 2.28, "along c": 2.39, "perpendicular to the bc plane": 2.94}, "birefringence_at_long_wavelengths": 0.774, "birefringence_at_589_nm": 0.658, "abbe_number": null, "onset_of_direct_absorption_at_1_per_μm_eV": 0.74, "onset_above_band_gap_eV": 0.36, "onset_of_direct_absorption_at_10_per_μm_eV": 0.88, "direct_absorption_at_589_nm_per_μm": 23, "efficiency_of_an_ideal_solar_cell_0.5_μm_thick_by_direct_absorption_percent": 7.6}, "structure": {"cell": {"a": 9.661, "b": 10.153, "c": 6.562, "beta": 132.7}, "sites": [["Mn", "4i", 0.0187, 0, 0.2667], ["Nb", "4i", 0.4994, 0, 0.1965], ["Nb", "8j", 0.2219, 0.276, 0.2205], ["O", "4g", 0, 0.1497, 0], ["O", "4h", 0, 0.1464, 0.5], ["O", "8j", 0.1922, 0.3639, 0.9158], ["O", "8j", 0.198, 0.3663, 0.4728]], "relaxed_in": "r²SCAN+U (U = 1.7 eV on Mn)", "starting_structure": "a measured one from the Crystallography Open Database"}, "ground_state": {"method": "r²SCAN+U", "program": "dft", "energy_above_hull_meV_per_atom": 21, "magnetic_order": "antiferromagnetic"}, "notes_on_the_results": {"notes": ["Every transition is moved up by 0.46 eV, which makes the least direct gap 0.65 eV, as in HSE06. The band gap in HSE06 is 0.38 eV, and without phonons nothing is absorbed between the two.", "The transition across r²SCAN+U's least direct gap is forbidden or nearly so: its Kane energy 2|p|²/m is under 0.01 eV. The first transition at that point whose mean Kane energy is 1 eV or more lies 3.01 eV higher.", "Some polarisation reaches 1 per μm at 0.68 eV, and at 0.85 eV all of them do, a spread of 0.17 eV. The first polarisation lies at 13° from a and the last along b, 90° apart.", "Up to 8 eV, the mean ε₂, smoothed, has peaks of 22 at 1.1 eV, 6.9 at 1.7 eV, 7.0 at 3.1 eV and 5.6 at 6.3 eV.", "Light of 589 nm lies above the direct gap, so the index there is the real part of a complex one, which we haven't tested and which can change fast with the wavelength. The mean index doesn't rise from 656 nm to 486, where it is 2.84 and 2.75, so it has no Abbe number.", "Sunlight (AM1.5G) offers 67.1 mA/cm² above the band gap of 0.38 eV, of which a film 500 nm thick on a mirror, with no reflection at its front, absorbs 59.1 by direct transitions. With only the radiative loss of a perfect absorber with that gap, a film's efficiency would be 7.6%. That is as uncertain as the absorption near the edge.", "The shift exceeds the gap that it corrects, so the strength of the absorption near the edge is uncertain. Where that absorption is strong, the index is uncertain too, even at long wavelengths. In a magnet one shift for all transitions is crude, and those within an ion's own shell, which colour many such crystals, are missing.", "HSE06 can hold up moments and open a false gap in a compound of a 4d or 5d metal that is really a metal, as many ruthenates and molybdates are.", "The remaining notes are on the crystal's structure and ground state.", "The crystal's relaxation began in space group Immm with 20 atoms in the primitive cell, and didn't keep that symmetry."]}, "run_times": {"this_property": ["HSE06 single point with band energies, 2 runs (40 atoms, 18 k-points, spin-polarised): 56 s (bands at 4 k-points) and 69 s (bands at 5 k-points) on 32 vCPUs (AMD EPYC).", "PBEsol+U single point (40 atoms, 9 k-points, spin-polarised): 22 s on 4 vCPUs (AMD EPYC).", "PBEsol+U search for the lowest filling of the orbitals (40 atoms, 9 k-points, spin-polarised, light settings): 16 min on 4 vCPUs (AMD EPYC).", "PBEsol+U single point (40 atoms, 9 k-points, spin-polarised): 96 s on 4 vCPUs (AMD EPYC).", "HSE06 single point with band energies (40 atoms, 18 k-points, bands at 4 k-points, spin-polarised): 9.8 min on 32 vCPUs (AMD EPYC).", "r²SCAN+U single point with independent-particle optics, 2 runs (40 atoms, 192 k-points, spin-polarised): 2.1 min (1 k-point for the optics, 125 empty bands) and 2.2 h (188 empty bands) on 16 vCPUs (AMD EPYC).", "Together these used 43 vCPU-hours."]}}